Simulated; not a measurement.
{"series": "Ions by the loss of Cl from SOₙCl, in the gas", "what_changes": "the number of O ligands, n", "about": "These values are gathered from the members' own records, and the series may have further members that aren't given here. A pair of members is compared in the methods that have both. The methods disagree on it if two put it in opposite orders, each by more than any stated margin, and it's otherwise too close to tell if one is within that margin. Signs are counted likewise. A percentage is null where the mean size is within the margin. Agreement between methods doesn't show that they're right.", "quantities": [{"quantity": "the threshold at 0 K of dissociative attachment, with the electron on what is lost, in eV", "methods_and_checks": ["A threshold is the least energy that an electron has to bring for the parts at rest, with no barrier or resonance calculated, and a negative one means that the step gives out energy. Single points in PySCF, in a triple-zeta basis with diffuse functions (quadruple zeta for CCSD(T)), on ωB97X-D3(BJ) structures, with a shared spin–orbit shift and, unless the value is vertical, zero-point energy. A member may never have been made. Each ion has the lowest form that any start reached. Other isomers weren't searched for, and may lie lower. Thresholds of attachment aren't checked against measurements."], "members": [{"member": "e⁻ + SCl → S + Cl⁻", "ωB97M-V": -0.57, "PBE0-D3(BJ)": -0.48, "r²SCAN-D4": -0.49, "B2GP-PLYP-D3(BJ)": -0.72, "CCSD(T)": -0.72}, {"member": "e⁻ + SOCl → SO + Cl⁻", "ωB97M-V": -1.21, "PBE0-D3(BJ)": -1.09, "r²SCAN-D4": -1.11, "B2GP-PLYP-D3(BJ)": -1.3, "CCSD(T)": -1.27}, {"member": "e⁻ + SO2Cl → SO2 + Cl⁻", "ωB97M-V": -3.16, "PBE0-D3(BJ)": -2.77, "r²SCAN-D4": -2.69, "B2GP-PLYP-D3(BJ)": -3.12, "CCSD(T)": -3.19}], "agreement": {"margin": 0.05, "all methods": {"on_each_member's_sign": {"agree": 3, "disagree": 0}, "on_each_pair's_order": {"agree": 3, "disagree": 0}}, "PBE0-D3(BJ) against ωB97M-V": {"on_each_member's_sign": {"agree": 3, "disagree": 0}, "on_each_pair's_order": {"agree": 3, "disagree": 0}, "mean_difference": 0.2, "mean_absolute_difference_as_percent_of_the_mean_size": 12.1, "mean_absolute_difference_in_changes_between_members_as_percent_of_their_mean_size": 11.6}, "r²SCAN-D4 against ωB97M-V": {"on_each_member's_sign": {"agree": 3, "disagree": 0}, "on_each_pair's_order": {"agree": 3, "disagree": 0}, "mean_difference": 0.217, "mean_absolute_difference_as_percent_of_the_mean_size": 13.2, "mean_absolute_difference_in_changes_between_members_as_percent_of_their_mean_size": 15.1}, "B2GP-PLYP-D3(BJ) against ωB97M-V": {"on_each_member's_sign": {"agree": 3, "disagree": 0}, "on_each_pair's_order": {"agree": 3, "disagree": 0}, "mean_difference": -0.0667, "mean_absolute_difference_as_percent_of_the_mean_size": 5.7, "mean_absolute_difference_in_changes_between_members_as_percent_of_their_mean_size": 7.3}, "CCSD(T) against ωB97M-V": {"on_each_member's_sign": {"agree": 3, "disagree": 0}, "on_each_pair's_order": {"agree": 3, "disagree": 0}, "mean_difference": -0.08, "mean_absolute_difference_as_percent_of_the_mean_size": 4.9, "mean_absolute_difference_in_changes_between_members_as_percent_of_their_mean_size": 4.6}}}, {"quantity": "the threshold at 0 K of dissociative ionisation, in eV", "methods_and_checks": ["A threshold is the least energy that an electron has to bring for the parts at rest, with no barrier or resonance calculated, and a negative one means that the step gives out energy. Single points in PySCF, in a triple-zeta basis with diffuse functions (quadruple zeta for CCSD(T)), on ωB97X-D3(BJ) structures, with a shared spin–orbit shift and, unless the value is vertical, zero-point energy. A member may never have been made. Each ion has the lowest form that any start reached. Other isomers weren't searched for, and may lie lower. The check that follows covers only the members that are marked as within it. On 16 measured thresholds of dissociative ionisation (of halomethanes, three hydrides and three carbonyls), ωB97M-V is off by a mean of 0.25 eV (2.1%), which passes the limit of 3% that was set beforehand, as do its trends."], "members": [{"member": "e⁻ + SCl → S⁺ + Cl + 2 e⁻", "ωB97M-V": 13.39, "PBE0-D3(BJ)": 13.44, "r²SCAN-D4": 13.45, "B2GP-PLYP-D3(BJ)": 13.05, "CCSD(T)": 13.05}, {"member": "e⁻ + SOCl → SO⁺ + Cl + 2 e⁻", "ωB97M-V": 12.67, "PBE0-D3(BJ)": 12.96, "r²SCAN-D4": 13.03, "B2GP-PLYP-D3(BJ)": 12.53, "CCSD(T)": 12.51}, {"member": "e⁻ + SO2Cl → SO2⁺ + Cl + 2 e⁻", "ωB97M-V": 12.79, "PBE0-D3(BJ)": 12.97, "r²SCAN-D4": 12.9, "B2GP-PLYP-D3(BJ)": 12.62, "CCSD(T)": 12.64}], "agreement": {"margin": 0.05, "all methods": {"on_each_member's_sign": {"agree": 3, "disagree": 0}, "on_each_pair's_order": {"agree": 2, "disagree": 1}}, "PBE0-D3(BJ) against ωB97M-V": {"on_each_member's_sign": {"agree": 3, "disagree": 0}, "on_each_pair's_order": {"agree": 2, "disagree": 0, "too_close_to_tell": 1}, "mean_difference": 0.173, "mean_absolute_difference_as_percent_of_the_mean_size": 1.3, "mean_absolute_difference_in_changes_between_members_as_percent_of_their_mean_size": 33.3}, "r²SCAN-D4 against ωB97M-V": {"on_each_member's_sign": {"agree": 3, "disagree": 0}, "on_each_pair's_order": {"agree": 2, "disagree": 1}, "mean_difference": 0.177, "mean_absolute_difference_as_percent_of_the_mean_size": 1.4, "mean_absolute_difference_in_changes_between_members_as_percent_of_their_mean_size": 41.7}, "B2GP-PLYP-D3(BJ) against ωB97M-V": {"on_each_member's_sign": {"agree": 3, "disagree": 0}, "on_each_pair's_order": {"agree": 3, "disagree": 0}, "mean_difference": -0.217, "mean_absolute_difference_as_percent_of_the_mean_size": 1.7, "mean_absolute_difference_in_changes_between_members_as_percent_of_their_mean_size": 27.8}, "CCSD(T) against ωB97M-V": {"on_each_member's_sign": {"agree": 3, "disagree": 0}, "on_each_pair's_order": {"agree": 3, "disagree": 0}, "mean_difference": -0.217, "mean_absolute_difference_as_percent_of_the_mean_size": 1.7, "mean_absolute_difference_in_changes_between_members_as_percent_of_their_mean_size": 26.4}}}, {"quantity": "the threshold at 0 K of dissociative attachment, with the electron on what remains, in eV", "methods_and_checks": ["A threshold is the least energy that an electron has to bring for the parts at rest, with no barrier or resonance calculated, and a negative one means that the step gives out energy. Single points in PySCF, in a triple-zeta basis with diffuse functions (quadruple zeta for CCSD(T)), on ωB97X-D3(BJ) structures, with a shared spin–orbit shift and, unless the value is vertical, zero-point energy. A member may never have been made. Each ion has the lowest form that any start reached. Other isomers weren't searched for, and may lie lower. Thresholds of attachment aren't checked against measurements."], "members": [{"member": "e⁻ + SCl → S⁻ + Cl", "ωB97M-V": 0.88, "PBE0-D3(BJ)": 0.97, "r²SCAN-D4": 0.95, "B2GP-PLYP-D3(BJ)": 0.79, "CCSD(T)": 0.77}, {"member": "e⁻ + SOCl → SO⁻ + Cl", "ωB97M-V": 1.25, "PBE0-D3(BJ)": 1.38, "r²SCAN-D4": 1.47, "B2GP-PLYP-D3(BJ)": 1.19, "CCSD(T)": 1.17}, {"member": "e⁻ + SO2Cl → SO2⁻ + Cl", "ωB97M-V": -0.74, "PBE0-D3(BJ)": -0.55, "r²SCAN-D4": -0.41, "B2GP-PLYP-D3(BJ)": -0.78, "CCSD(T)": -0.77}], "agreement": {"margin": 0.05, "all methods": {"on_each_member's_sign": {"agree": 3, "disagree": 0}, "on_each_pair's_order": {"agree": 3, "disagree": 0}}, "PBE0-D3(BJ) against ωB97M-V": {"on_each_member's_sign": {"agree": 3, "disagree": 0}, "on_each_pair's_order": {"agree": 3, "disagree": 0}, "mean_difference": 0.137, "mean_absolute_difference_as_percent_of_the_mean_size": 14.3, "mean_absolute_difference_in_changes_between_members_as_percent_of_their_mean_size": 5.0}, "r²SCAN-D4 against ωB97M-V": {"on_each_member's_sign": {"agree": 3, "disagree": 0}, "on_each_pair's_order": {"agree": 3, "disagree": 0}, "mean_difference": 0.207, "mean_absolute_difference_as_percent_of_the_mean_size": 21.6, "mean_absolute_difference_in_changes_between_members_as_percent_of_their_mean_size": 13.1}, "B2GP-PLYP-D3(BJ) against ωB97M-V": {"on_each_member's_sign": {"agree": 3, "disagree": 0}, "on_each_pair's_order": {"agree": 3, "disagree": 0}, "mean_difference": -0.0633, "mean_absolute_difference_as_percent_of_the_mean_size": 6.6, "mean_absolute_difference_in_changes_between_members_as_percent_of_their_mean_size": 2.5}, "CCSD(T) against ωB97M-V": {"on_each_member's_sign": {"agree": 3, "disagree": 0}, "on_each_pair's_order": {"agree": 3, "disagree": 0}, "mean_difference": -0.0733, "mean_absolute_difference_as_percent_of_the_mean_size": 7.7, "mean_absolute_difference_in_changes_between_members_as_percent_of_their_mean_size": 4.0}}}]}